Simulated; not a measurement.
{"formula": "FeIn2TeSe3", "space_group": "P1", "property": "dielectric response", "method": {"name": "r²SCAN+rVV10 finite displacements for the vibrations and the Born charges, by forces and Berry phases, and PBEsol+U (U = 3.5 eV on Fe) perturbation theory for the electronic permittivity, at 0 K, in its magnetic order", "program": "dft", "known_error": "In our tests on magnetic insulators, nearly all with a U, PBEsol's electronic permittivity on its own structures was typically 17% above the measured one (17 crystals, whose mean errors ran from 5 to 40%), and in CrN, where it stood in as it does here, both permittivities were about 35% above those of one measured film."}, "notes": ["The indices and the reflectance, at normal incidence, hold well below the gap and above the vibrations, and the polarisability is by Clausius and Mossotti's relation. A single permittivity is a mean over directions, and the single index and the reflectance follow from the mean electronic permittivity. The principal indices are listed lowest first, and the birefringence is their spread.", "Tensors have x along a and y in the plane of a and b, and a Born tensor is that of the atom at its site's listed position, with a row for each direction of the field. An element's sites are numbered in the structure's order.", "The listed frequencies are harmonic, at Γ and transverse, with each degenerate set given once. Stability away from Γ wasn't calculated.", "The static permittivity is for a cell that keeps its shape, so it leaves out any part from a piezoelectric strain.", "The values leave out spin–orbit coupling.", "The remaining notes are on the crystal's structure and ground state.", "Without a U, the gap in r²SCAN+rVV10 of a compound with moments on an open d shell can be several times too narrow.", "r²SCAN+rVV10 can choose the wrong magnetic order, or give one to a crystal that really has none."], "caution": "Some of these results are doubtful; see the notes after them.", "values": {"static_permittivity": 11.8, "electronic_permittivity": 8.84, "ionic_permittivity": 2.97, "refractive_index": 2.97, "principal_refractive_indices": [2.922, 2.955, 3.04], "birefringence": 0.117, "reflectance_below_the_gap": 0.247, "electronic_polarisability_Å3_per_formula_unit": 34.6, "static_permittivity_tensor": [[11.7, 0.2, 0.1], [0.2, 11.2, -0.1], [0.1, -0.1, 12.6]], "electronic_permittivity_tensor": [[9.04, 0.11, -0.23], [0.11, 8.71, -0.18], [-0.23, -0.18, 8.76]], "born_charges_e": [{"site": "Fe", "mean": 1.66, "tensor": [[1.89, 0.84, 0.16], [-0.25, 1.29, -0.07], [0.07, -0.05, 1.81]]}, {"site": "In1", "mean": 2.71, "tensor": [[2.89, -0.53, -0.01], [0.48, 2.92, -0.03], [0.08, -0.07, 2.3]]}, {"site": "In2", "mean": 2.84, "tensor": [[2.58, 0.02, 0.02], [-0.22, 2.58, 0.02], [0.03, 0, 3.36]]}, {"site": "Te", "mean": -1.36, "tensor": [[-1.39, 0.38, -0.56], [0.46, -1.24, -0.4], [-0.35, -0.27, -1.46]]}, {"site": "Se1", "mean": -1.97, "tensor": [[-2.03, -0.54, -0.7], [-0.4, -1.87, 0.35], [-0.56, 0.52, -2.0]]}, {"site": "Se2", "mean": -1.9, "tensor": [[-1.95, 0.4, 0.75], [0.4, -1.79, 0.48], [0.31, 0.31, -1.96]]}, {"site": "Se3", "mean": -1.98, "tensor": [[-2.0, -0.56, 0.35], [-0.48, -1.9, -0.35], [0.42, -0.44, -2.05]]}], "infrared_active_frequencies_cm-1": [61, 64, 66, 70, 81, 86, 121, 155, 163, 180, 187, 190, 197, 200, 202, 207, 218, 227], "permittivity_that_each_adds": [0.04, 0.02, 0.13, 0.02, 0.17, 0.43, 0.01, 0.03, 0.09, 0.16, 0.3, 0.26, 0.11, 0.27, 0.18, 0.23, 0.31, 0.21], "other_optical_frequencies_cm-1": [], "highest_polar_longitudinal_frequency_cm-1": 240}, "structure": {"cell": {"a": 5.847, "b": 5.906, "c": 7.069, "alpha": 113.87, "beta": 113.42, "gamma": 90.78}, "sites": [["Fe", "1a", 0, 0, 0], ["In", "1a", 0.5098, 0.477, 0.9864], ["In", "1a", 0.7405, 0.2202, 0.4761], ["Te", "1a", 0.1338, 0.6439, 0.7159], ["Se", "1a", 0.3543, 0.3721, 0.2472], ["Se", "1a", 0.6225, 0.0757, 0.7346], ["Se", "1a", 0.9102, 0.8516, 0.2459]], "relaxed_in": "r²SCAN+rVV10", "starting_structure": "a calculated one from the Open Quantum Materials Database"}, "ground_state": {"method": "r²SCAN+rVV10", "program": "dft", "energy_above_hull_meV_per_atom": 36, "magnetic_order": "antiferromagnetic"}, "notes_on_the_results": {"notes": ["Perturbation theory here doesn't take r²SCAN with spin, so the electronic permittivity is PBEsol+U's, on the same structure. HSE06 gave no electronic permittivity. The response to a field didn't converge with the k-points of our usual mesh, and no finer one was run. So PBEsol stood in for HSE06, with a U of 3.5 eV on Fe. In our tests PBEsol+U's value was 8 to 34% above HSE06's in seven magnets, and 81% in one with a narrow gap, so it doesn't compare well with another crystal's in HSE06.", "Of the 2.97 that the ions add to the mean permittivity, 0.43 comes from the vibration at 86 cm⁻¹ (kinetic energy 47% In and 43% Se), 0.31 from that at 218 cm⁻¹ (59% Fe and 40% Se) and 0.30 from that at 187 cm⁻¹ (52% Se and 36% In). The lowest vibration that adds 0.1 or more is at 66 cm⁻¹ (38% In, 32% Se, 19% Fe and 11% Te), and adds 0.13. The polar vibrations' mean frequency, weighted by what each adds and taken over inverse squares, is 129 cm⁻¹. That leaves out those under 66 cm⁻¹, which together add only 0.06.", "The lowest optical vibration's kinetic energy is 40% In, 27% Se and 27% Te, and the highest one's 62% Fe and 37% Se.", "With so narrow a gap the electronic permittivity can be far off.", "For comparison, the crystal was relaxed again and calculated wholly in PBEsol, with a U of 3.5 eV on Fe, without dispersion forces. Its volume there is 0.5% smaller. Its gap on the k-mesh is then 1.09 eV. That gives a mean electronic permittivity of 8.96 and a static one of 12.0, with the lowest vibration at 58 cm⁻¹. That relaxation, and any run in PBEsol with phonons or Berry phases, count in this record's times, but not in its values."]}, "run_times": {"this_property": ["r²SCAN+rVV10 finite-difference Γ-point phonons with their ground state (14 atoms, 72 k-points, spin-polarised): 25 min on 16 vCPUs (Intel Xeon).", "r²SCAN+rVV10 single point with Berry-phase polarisation, 43 runs (14 atoms, 168 k-points, spin-polarised): 58 s to 3.1 min each on 16 vCPUs, summing to 90 min.", "HSE06 single point (14 atoms, 24 k-points, spin-polarised): 2.8 min on 16 vCPUs (Intel Xeon).", "HSE06 DFPT permittivity and Born charges with their ground state (14 atoms, 24 k-points, spin-polarised): 2.2 h on 32 vCPUs (Intel Xeon).", "PBEsol+U single point, 6 runs (14 atoms, spin-polarised): from 15 s (18 k-points, light settings) to 43 s (32 k-points) on 4 vCPUs, summing to 2.1 min.", "PBEsol+U single point, 2 runs (14 atoms, 120 k-points, spin-polarised): 47 to 53 s each on 16 vCPUs (Intel Xeon).", "PBEsol+U search for the lowest filling of the orbitals, 3 runs (14 atoms, 8 k-points, spin-polarised, light settings): 24 to 28 s each on 4 vCPUs, summing to 79 s.", "PBEsol+U single point with band energies, 4 runs (14 atoms, 120 k-points, spin-polarised): from 28 s (bands at 7 k-points) to 1.8 min (bands at 113 k-points) on 16 vCPUs, summing to 4.8 min.", "PBEsol+U DFPT permittivity and Born charges with their ground state (14 atoms, 72 k-points, 576-point k-mesh for the field's response in a reduced basis, spin-polarised): 17 min on 32 vCPUs (Intel Xeon).", "PBEsol+U relaxation (14 atoms, 32 k-points, spin-polarised, 6 steps): 26 s on 16 vCPUs (AMD EPYC).", "PBEsol+U DFPT Γ-point phonons, permittivity and Born charges with their ground state (14 atoms, 72 k-points, spin-polarised): 2.1 h on 32 vCPUs (Intel Xeon).", "Together these used 179 vCPU-hours."]}}